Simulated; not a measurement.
{"formula": "BaB2Br8", "space_group": "C2/c", "property": "relaxed structure and formation energy", "method": {"name": "r²SCAN+rVV10", "program": "dft", "known_error": "On crystals of molecules or chains in our tests, it missed measured formation enthalpies by 0.07 eV per atom and volumes by 3% on average. Its competing phases and elements may have used any of our builds. Put on one zero, their energies agreed within 0.13 meV per atom in nine of ten, but about one magnetic run in fifty ended in another state."}, "notes": ["The hull is built from a list of measured and predicted phases of these elements, in the same method. Most of those were relaxed by a learned potential and then loosely by DFT, which in a few left the potential's cell as it was.", "A label such as Br1 counts that element's sites, in the structure's order.", "Our list of phases has no other structure of this formula, so none was compared.", "The gap of a halide in r²SCAN+rVV10 is typically 25 to 35% too narrow, by our tests."], "caution": "Some of these results are doubtful; see the notes after them.", "values": {"formation_energy_eV_per_atom": -1.065, "energy_above_hull_meV_per_atom": 36, "cohesive_energy_eV_per_atom": 3.49, "band_gap_eV": 4.57, "gap_is_direct": false, "least_direct_gap_eV": 4.61, "density_g_per_cm3": 3.98, "volume_Å3_per_atom": 30.28, "magnetic_order": "none", "dimensions_of_bonding": 1, "is_polar": false, "nearest_neighbours_Å": {"B–Br": 1.96, "Ba–Br": 3.25}, "neighbours": {"Ba": "8 Br at 3.25 to 3.41 Å", "B": "4 Br at 1.96 to 2.09 Å", "Br1": "1 B at 2.09 Å and 2 Ba at 3.35 and 3.41 Å", "Br2": "1 B at 1.96 Å", "Br3": "1 B at 2.04 Å and 1 Ba at 3.27 Å", "Br4": "1 B at 2.03 Å and 1 Ba at 3.25 Å"}, "lowest_mixture_of_other_formulas": [{"formula": "BBr3", "space_group": "P6_3/m", "share_of_atoms": 0.727, "formation_energy_eV_per_atom": -0.555, "structure_is_from": "the Materials Project"}, {"formula": "BaBr2", "space_group": "Pnma", "share_of_atoms": 0.273, "formation_energy_eV_per_atom": -2.556, "structure_is_from": "the Materials Project"}], "energy_above_that_mixture_meV_per_atom": 36}, "structure": {"cell": {"a": 16.367, "b": 9.764, "c": 10.709, "beta": 128.89}, "sites": [["Ba", "4e", 0, 0.0357, 0.25], ["B", "8f", 0.1029, 0.2671, 0.0678], ["Br", "8f", 0.0517, 0.1956, 0.5765], ["Br", "8f", 0.1099, 0.4435, -0.0119], ["Br", "8f", 0.1512, 0.2836, 0.2953], ["Br", "8f", 0.1939, 0.1232, 0.0707]], "relaxed_in": "r²SCAN+rVV10", "before_relaxation": {"source": "a calculated one from the Alexandria database", "space_group": "C2/c", "cell": {"a": 19.265, "b": 10.115, "c": 10.548, "beta": 122.51}, "sites": [["Ba", "4e", 0, 0.0411, 0.25], ["B", "8f", 0.1076, 0.246, 0.0733], ["Br", "8f", 0.0196, 0.2034, 0.5508], ["Br", "8f", 0.1276, 0.4158, 0.009], ["Br", "8f", 0.145, 0.2475, 0.2957], ["Br", "8f", 0.1666, 0.0941, 0.0403]]}}, "notes_on_the_results": {"notes": ["DFT reaches this structure both by itself and after a learned potential has taken the relaxation's first steps. No distortion of lower symmetry was looked for, except any that an order of spins or orbitals brings, so the crystal may be unstable against one.", "The crystal's relaxation moved far from the starting structure.", "Through its 8 Br, Ba shares edges with 2 Ba and 4 B. Through its 4 Br, B shares edges with 2 Ba.", "The strongest bonds, judged by their lengths, form chains, and the shortest contact between those is Br–Br at 3.51 Å.", "The formation energy is relative to bcc Ba, α-rhombohedral B and solid Br₂.", "No moments survive from a start with parallel spins.", "The band gap is indirect, from the zone-boundary point k = (0.5, 0.5, −0.5) to a point near k = (1.04, 0.01, −0.27). The least direct gap lies at a point near k = (1, 0, −0.25). Here k is in the reciprocal axes of the conventional cell."]}, "run_times": {"relaxation_and_ground_state": ["The learned potential PET-MAD, first guess at the structure, which DFT may not use (22 atoms): 16 s on 4 vCPUs (Intel Xeon).", "r²SCAN+rVV10 single point, 2 runs (22 atoms, 16 k-points, spin-polarised): 9 to 11 s each on 16 vCPUs (Intel Xeon).", "r²SCAN+rVV10 relaxation, 4 runs (22 atoms): from 4 s (2×2×2 k-mesh, 2 steps) to 12 s (4×4×4 k-mesh, 2 steps) on 16 vCPUs (Intel Xeon), summing to 36 s.", "r²SCAN+rVV10 single point with band energies, 3 runs (22 atoms, 16 k-points): from 15 s (bands at 40 k-points) to 21 s (bands at 54 k-points) on 16 vCPUs (Intel Xeon), summing to 53 s.", "Together these used 30 vCPU-minutes."]}}